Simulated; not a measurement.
{"formula": "Mn2Fe7", "space_group": "P-3m1", "property": "magnetic moments under pressure", "method": {"name": "r²SCAN, from cells of slightly less and more volume with the shape and atoms relaxed, at 0 K", "program": "dft", "known_error": "In our tests of r²SCAN on three strongly magnetic metals, the net moment's fall with pressure was within 12% of the measured one in two of them, but three times too small in YFe₂, and in 29 crystals whose d ln m/d ln V was 1 or more, another meta-GGA found no magnetic order in half, and typically differed by a factor of two in the rest."}, "notes": ["The remaining notes are on the crystal's structure and ground state.", "r²SCAN puts the magnetic metals Cr, Fe and Co too low in energy beside many of their compounds, so one that has been made can seem unstable, most of all where that element is among its competing phases.", "r²SCAN can give a metal moments that are too large, or that the real one lacks, and can choose the wrong order."], "values": {"log_moment_slope_with_log_volume": 0.55, "hydrostatic_bulk_modulus_GPa": 140}, "structure": {"cell": {"a": 4.139, "c": 7.588}, "sites": [["Mn", "2d", "1/3", "2/3", 0.2283], ["Fe", "1a", 0, 0, 0], ["Fe", "2c", 0, 0, 0.3386], ["Fe", "2d", "1/3", "2/3", 0.5652], ["Fe", "2d", "1/3", "2/3", 0.8929]], "relaxed_in": "r²SCAN", "starting_structure": "a calculated one from the Open Quantum Materials Database"}, "ground_state": {"method": "r²SCAN", "program": "dft", "energy_above_hull_meV_per_atom": 104, "magnetic_order": "ferromagnetic"}, "notes_on_the_results": {"notes": ["With 2% less and more volume (steps of 0.02 in ln V), and the shape and atoms relaxed, in the same magnetic order, the pressure changes by +2.73 and −2.87 GPa, which is a bulk modulus of 140 GPa. Each 1% of volume changes a by 0.34% and c by 0.33%.", "The integral of the spin density's size, which is 3.20 μB per atom, changes by −1.27% when squeezed and by +0.92% when stretched, so d ln m/d ln V is 0.55. The net moment changes by −0.324 and +0.193 μB per formula unit."]}, "run_times": {"this_property": ["r²SCAN relaxation in a fixed cell, 7 runs (9 atoms, 972 k-points, spin-polarised): from 18 s (2 steps) to 27 s (4 steps) on 16 vCPUs, summing to 2.5 min."]}}